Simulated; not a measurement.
{"formula": "NiPt12In3", "space_group": "P4/mmm", "property": "relaxed structure and formation energy", "method": {"name": "r²SCAN", "program": "our DFT code", "known_error": "On magnetic metals in our tests, it missed measured formation enthalpies by 0.08 eV per atom and volumes by 2% on average. Its competing phases and elements may have used any of our builds. Put on one zero, their energies agreed within 0.13 meV per atom in nine of ten, but about one magnetic run in fifty ended in another state."}, "notes": ["A learned potential took the relaxation's first steps, and DFT finished it. No distortion of lower symmetry was looked for, except any that an order of spins or orbitals brings, so the crystal may be unstable against one.", "The values with spin–orbit coupling rest on a further run, with no atom moved and the spins started along c. All the others leave it out. In our tests on six compounds, our DFT code and VASP differed by 0.01 eV per atom on average in the coupling's effect on the formation energy.", "The hull is built from a list of measured and predicted phases of these elements, in the same method. Most of those were relaxed by a learned potential and then loosely by DFT, which in a few left the potential's cell as it was.", "In our tests the cohesive energies of 22 transition metals missed by 0.4 eV per atom on average, and a compound carries its elements' errors in proportion.", "The states at the Fermi level are averaged over about 0.1 eV.", "A label such as Pt1 counts that element's sites, in the structure's order.", "The formation energy is relative to ferromagnetic fcc Ni, fcc Pt and tetragonal In.", "Our list of phases has no other structure of this formula, so none was compared.", "r²SCAN can give a metal moments that are too large, or that the real one lacks, and can choose the wrong order."], "caution": "Some of these results are doubtful; see the notes after them.", "values": {"formation_energy_eV_per_atom": -0.333, "energy_above_hull_meV_per_atom": 17, "cohesive_energy_eV_per_atom": 5.33, "band_gap_eV": 0.0, "states_at_fermi_level_per_eV_per_atom": 0.83, "unenhanced_sommerfeld_coefficient_mJ_per_K2_per_mol_of_atoms": 1.95, "density_g_per_cm3": 18.09, "volume_Å3_per_atom": 15.74, "magnetic_order": "antiferromagnetic", "kind_of_order_is_decided_in_this_method": true, "net_moment_μB_per_formula_unit": 0.0, "formation_energy_with_spin_orbit_eV_per_atom": -0.304, "band_gap_with_spin_orbit_eV": 0.0, "states_at_fermi_level_with_spin_orbit_per_eV_per_atom": 0.81, "dimensions_of_bonding": 3, "is_polar": false, "nearest_neighbours_Å": {"Ni–Pt": 2.71, "Pt–Pt": 2.71, "Pt–In": 2.82}, "neighbours": {"Ni": "12 Pt (8 at 2.71 and 4 at 2.82 Å) [cuboctahedron]", "Pt1": "8 Pt at 2.71 Å and 4 Ni at 2.82 Å [cuboctahedron]", "Pt2, Pt3 and Pt5": "4 In at 2.82 to 2.84 Å and 8 Pt at 2.82 to 2.84 Å [cuboctahedron]", "Pt4": "2 Ni at 2.71 Å, 8 Pt (2 at 2.71, 4 at 2.82 and 2 at 2.84 Å) and 2 In at 2.85 Å [cuboctahedron]", "In1 and In2": "12 Pt at 2.82 to 2.85 Å [cuboctahedron]"}, "shortest_distances_of_other_pairs_Å": {"Ni–In": 3.88, "Ni–Ni": 3.99, "In–In": 3.99}, "lowest_mixture_of_other_formulas": [{"formula": "Pt3In", "space_group": "Pm-3m", "share_of_atoms": 0.75, "formation_energy_eV_per_atom": -0.433, "structure_is_from": "the Materials Project"}, {"formula": "Ni2Pt7", "space_group": "P-31m", "share_of_atoms": 0.188, "formation_energy_eV_per_atom": -0.093, "structure_is_from": "Alexandria"}, {"formula": "NiPt2", "space_group": "I4/mmm", "share_of_atoms": 0.062, "formation_energy_eV_per_atom": -0.125, "structure_is_from": "Alexandria"}], "energy_above_that_mixture_meV_per_atom": 17}, "structure": {"cell": {"a": 3.989, "c": 15.832}, "sites": [["Ni", "1a", 0, 0, 0], ["Pt", "1c", 0.5, 0.5, 0], ["Pt", "1d", 0.5, 0.5, 0.5], ["Pt", "2h", 0.5, 0.5, 0.2442], ["Pt", "4i", 0, 0.5, 0.1161], ["Pt", "4i", 0, 0.5, 0.3722], ["In", "1b", 0, 0, 0.5], ["In", "2g", 0, 0, 0.2448]], "relaxed_in": "r²SCAN", "before_relaxation": {"source": "a calculated one from the Alexandria database", "space_group": "P4/mmm", "cell": {"a": 4.03, "c": 15.914}, "sites": [["Ni", "1a", 0, 0, 0], ["Pt", "1c", 0.5, 0.5, 0], ["Pt", "1d", 0.5, 0.5, 0.5], ["Pt", "2h", 0.5, 0.5, 0.2434], ["Pt", "4i", 0, 0.5, 0.1161], ["Pt", "4i", 0, 0.5, 0.3718], ["In", "1b", 0, 0, 0.5], ["In", "2g", 0, 0, 0.2445]]}}, "notes_on_the_results": {"notes": ["The relaxed crystal is itself among the listed phases, one from Alexandria.", "In its magnetic order, a distortion strains the crystal by up to 0.4% and shifts atoms by up to 0.02 Å, which is averaged out in the structure that is given."]}, "run_times": {"relaxation_and_ground_state": ["The learned potential PET-OMat, first guess at the structure, which DFT may not use (16 atoms): 7 s on 4 vCPUs (AMD EPYC).", "Our DFT code, r²SCAN single point (16 atoms, 32 k-points, spin-polarised): 24 s on 4 vCPUs (AMD EPYC).", "Our DFT code, r²SCAN single point, 6 runs (spin-polarised): from 13 s (16 atoms, 196 k-points, light settings) to 96 s (16 atoms, 864 k-points) on 16 vCPUs, summing to 4.1 min.", "Our DFT code, r²SCAN relaxation (16 atoms, 196 k-points, spin-polarised, 5 steps): 1.7 min on 16 vCPUs (AMD EPYC).", "Our DFT code, r²SCAN single point (16 atoms, 243 k-points, light settings): 23 s on 4 vCPUs (AMD EPYC).", "Our DFT code, r²SCAN single point, 7 runs (32 atoms, spin-polarised): from 24 s (100 k-points, light settings) to 2.6 min (320 k-points) on 16 vCPUs, summing to 10 min.", "Our DFT code, r²SCAN relaxation, 3 runs (32 atoms, spin-polarised): from 65 s (80 k-points, 4 steps) to 3.8 min (320 k-points, 4 steps) on 16 vCPUs, summing to 6.3 min.", "Our DFT code, r²SCAN single point with band energies (32 atoms, 320 k-points, bands at 112 k-points, spin-polarised): 3.2 min on 16 vCPUs (AMD EPYC).", "Our DFT code, r²SCAN single point with density of states (32 atoms, 49 k-points, 392-point k-mesh for the density of states, spin-polarised): 68 s on 16 vCPUs (AMD EPYC).", "Our DFT code, r²SCAN+SOC single point with density of states (32 atoms, 49 k-points, 392-point k-mesh for the density of states): 5.0 min on 16 vCPUs (AMD EPYC).", "Together these used 8.5 vCPU-hours."]}}